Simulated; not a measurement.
{"material": "amorphous SiO₂/largely crystalline HfO₂ with an oxide layer of 75% Sr and 25% Sn", "family": "dipole layers between amorphous silica and largely crystalline hafnia", "design": {"dopant": "Sr", "codopant": "Sn", "share": 25}, "added_cations_1e14_per_cm2": {"Sn": 1.81, "Sr": 5.44}, "method": "Learned potentials made this structure. NEP89 quenched the two films, and PET-MAD relaxed them, and then, with every mass set to 25 u, melted the middle of the stack at 5000 K, held it at 3200 K for 4.5 ps, cooled it to 1400 K in 9 ps and then to 100 K, and relaxed it. r²SCAN at 500 eV (PAW, Γ point, dipole correction) then relaxed it for up to 12 steps, towards 0.12 eV/Å. Atoms tagged 0 stayed where the potentials put them, and those tagged 2 moved as one body. The undoped stacks' and crystalline oxides' values were calculated beforehand in the DFT code, with the same PAW files. A threshold shift is the vacuum step of a blank, which is the same stack with a layer of HfO₂, less this stack's.", "check_against_measurements": "This method missed its check: for six elements, differences between mean shifts were 0.32 V off, where 0.25 was allowed and predicting no change gives 0.44. That supports a large change's direction, and not its size. The other quantities are unchecked. No measured shift was compared for Sn. Measured with Sr alone, in other stacks: the most negative of five caps of unknown dose (Kirsch et al., Applied Physics Letters, 2008), whose shifts were 0.25 to 0.6 V in size (Sivasubramani et al., VLSI Symposium 2007).", "limits": "There is no silicon channel, gate metal or fixed charge, and the layer was put at the interface by hand. The potentials have no explicit long-range electrostatics. PET-MAD's energies favour large dipoles more than r²SCAN's do, so it probably exaggerates differences between layers. The slab's free faces can set its gap. The melt's height is fixed by an assumed volume for each oxide, which the added thickness mostly repeats.", "note": "This is one small glass. Its step scatters from glass to glass by 0.6 to 1.2 V, depending on the layer, so only the mean of many is a prediction. A state's shares are as the DFT code divides it among the atoms, and another division would give other shares.", "zero_of_the_shifts": "The blank only adds HfO₂ to HfO₂, which should shift nothing, yet its vacuum step lies 0.26 ± 0.05 V from that of the stack with no layer, for an unknown cause. So the zero of these shifts is unsure by about that much, and those from the blank were mostly more negative than the measured ones.", "threshold_shift_of_all_cells_V": {"mean": -0.89, "standard_error": 0.088, "cells": 121, "mean_from_the_stack_with_no_layer": -0.623}, "r2SCAN": {"vacuum_step_hafnia_less_silica_eV": -0.46, "slab_gap_eV": 3.242, "highest_filled_state_shares": {"O": 0.94, "Si": 0.0, "Hf": 0.03, "Sr": 0.01, "Sn": 0.01}, "lowest_empty_state_shares": {"O": 0.58, "Si": 0.03, "Hf": 0.06, "Sr": 0.03, "Sn": 0.3}, "threshold_shift_V": -1.543, "largest_force_left_eV_per_angstrom": 0.109, "dopants": {"Sn": {"effective_coordination_number": 5.11, "oxygen_bond_angstrom": 2.061, "share_of_its_oxygens_on_Si": 0.4, "share_of_its_oxygens_on_Hf": 0.6}, "Sr": {"effective_coordination_number": 5.19, "oxygen_bond_angstrom": 2.52, "share_of_its_oxygens_on_Si": 0.79, "share_of_its_oxygens_on_Hf": 0.29}}, "Si_O_Si_bridges": 40, "oxygens_on_one_Si": 16, "O_O_bonds": 0}, "structure_from_the_learned_potentials": {"cell_angstrom": [10.5, 10.5, 30.0], "elements": "O O Si O Si Si Si O O O O Si O O O O O O O Si O Si O Si O Si Si O O Si O Si O O O O O Si O O Si O Si Si O O Si O O O O Si Si O O O Si O Si O O O O O O O O Si O Si Si O Hf O O Hf O Hf O O Hf O Hf O O O O O Hf Hf O O Hf O O O O Hf O O Hf O O O O O O O Hf Hf O O O O Hf O Hf O Hf Hf O O Hf Hf Hf O O Hf O O Hf O Hf O O O O Hf O Hf O O O O Sr Sr Sr O O O O O Sn Sr Sr Sr O O O O Sn O", "tags": "011100011011011010010101011011011011110001000101111110110001100010011101221111111222212112211211212112111122122121222221122211212222211122112121111111111111111111", "positions_angstrom": [[1.367, 3.552, 9.281], [3.783, 2.746, 14.482], [6.838, 4.949, 9.765], [5.299, 4.162, 12.795], [2.68, 0.043, 7.486], [1.785, 3.06, 7.785], [7.221, 2.867, 6.17], [6.324, 8.414, 14.72], [9.118, 9.707, 11.185], [1.906, 1.447, 7.718], [7.283, 0.862, 11.553], [7.216, 7.995, 13.404], [5.672, 4.278, 8.873], [3.263, 8.751, 13.619], [4.088, 6.39, 12.611], [3.459, 10.0, 8.832], [4.645, 7.932, 16.921], [0.466, 3.497, 6.86], [2.461, 7.602, 8.812], [3.245, 8.0, 17.707], [6.526, 1.433, 5.769], [1.548, 6.21, 16.174], [8.234, 2.994, 7.522], [7.572, 9.872, 10.92], [9.153, 5.465, 6.792], [5.506, 5.683, 12.289], [9.467, 1.719, 15.263], [6.089, 9.77, 7.003], [6.824, 8.806, 11.966], [7.544, 1.573, 13.007], [8.081, 5.749, 9.111], [0.049, 9.015, 11.102], [10.087, 2.961, 11.092], [5.876, 3.805, 6.383], [1.268, 5.312, 17.478], [10.27, 7.366, 11.027], [5.963, 5.883, 10.768], [1.158, 3.342, 10.836], [10.291, 7.312, 8.105], [7.688, 7.738, 7.58], [4.943, 3.433, 7.694], [10.342, 2.972, 14.76], [8.811, 6.591, 7.913], [9.366, 3.856, 6.64], [3.839, 0.305, 6.338], [3.542, 8.389, 11.003], [5.399, 0.698, 6.735], [2.12, 2.453, 11.714], [1.325, 4.924, 11.308], [6.638, 6.396, 13.234], [2.767, 5.433, 15.435], [0.41, 6.158, 11.835], [8.893, 3.836, 11.704], [5.242, 8.067, 8.793], [7.668, 3.913, 10.67], [8.146, 3.11, 12.94], [3.756, 8.474, 9.364], [8.5, 3.417, 5.25], [6.584, 8.789, 8.17], [6.029, 1.712, 13.588], [9.882, 6.68, 19.438], [1.533, 9.385, 7.19], [3.312, 3.668, 7.483], [7.314, 9.8, 9.219], [8.749, 7.851, 13.728], [0.505, 9.265, 9.582], [5.182, 1.82, 7.925], [3.069, 7.682, 12.489], [9.583, 5.228, 12.349], [5.293, 3.094, 14.082], [1.046, 8.33, 8.368], [0.99, 9.574, 12.247], [8.417, 9.667, 23.215], [4.919, 0.603, 24.742], [0.296, 6.407, 15.211], [1.416, 0.304, 19.39], [1.464, 9.52, 21.013], [5.038, 5.38, 19.401], [8.363, 8.989, 20.998], [4.802, 9.455, 21.104], [10.163, 2.735, 20.649], [10.164, 5.535, 22.934], [1.412, 4.416, 23.219], [3.167, 0.279, 22.931], [3.165, 5.526, 22.924], [8.55, 1.584, 20.92], [10.167, 0.284, 22.923], [4.904, 4.15, 21.098], [1.31, 5.431, 19.499], [6.666, 7.002, 24.316], [1.414, 0.601, 24.744], [4.839, 6.947, 20.768], [5.039, 0.721, 18.572], [1.412, 3.043, 24.694], [5.249, 5.054, 17.442], [1.415, 4.17, 21.128], [4.911, 3.045, 24.697], [8.463, 5.259, 19.168], [3.164, 3.001, 22.737], [8.144, 4.909, 17.241], [6.886, 2.571, 20.689], [8.413, 5.855, 24.75], [6.104, 9.351, 18.795], [10.365, 1.54, 18.834], [1.488, 7.026, 20.754], [1.452, 1.658, 20.869], [10.165, 8.258, 22.737], [6.665, 8.256, 22.733], [6.468, 8.32, 20.506], [10.166, 7.005, 24.322], [4.916, 5.853, 24.739], [3.247, 6.802, 18.835], [10.167, 3.008, 22.736], [8.432, 4.197, 21.075], [3.166, 7.0, 24.312], [3.166, 8.252, 22.728], [10.167, 1.751, 24.317], [6.667, 0.284, 22.926], [6.666, 1.749, 24.321], [3.268, 2.782, 20.621], [5.042, 0.162, 16.635], [8.417, 0.601, 24.743], [1.416, 9.666, 23.215], [3.166, 1.75, 24.322], [10.219, 8.306, 20.517], [3.134, 4.275, 19.262], [8.415, 8.297, 24.689], [3.226, 8.124, 20.643], [4.915, 8.294, 24.686], [8.418, 3.043, 24.691], [4.915, 4.412, 23.218], [6.666, 5.531, 22.927], [8.416, 4.418, 23.221], [10.263, 0.556, 16.097], [5.026, 2.475, 17.649], [6.723, 3.974, 19.224], [1.418, 8.295, 24.688], [4.917, 9.666, 23.215], [5.056, 1.662, 20.49], [6.706, 3.377, 17.195], [1.418, 5.854, 24.745], [6.941, 6.6, 19.514], [6.661, 3.004, 22.74], [10.308, 9.533, 18.914], [4.998, 6.201, 15.341], [3.008, 3.369, 16.969], [0.153, 8.872, 14.682], [8.186, 9.436, 16.837], [7.17, 1.429, 18.618], [1.592, 6.894, 12.71], [6.212, 3.844, 15.198], [2.014, 7.758, 16.664], [6.253, 9.17, 16.623], [1.876, 3.999, 13.724], [8.823, 5.141, 14.893], [3.139, 0.378, 12.509], [8.629, 0.9, 14.017], [8.299, 2.129, 16.373], [3.023, 1.435, 18.87], [10.214, 4.14, 19.212], [8.929, 0.504, 17.844], [2.987, 9.279, 18.729]]}, "structure_after_r2SCAN": {"cell_angstrom": [10.5, 10.5, 30.0], "elements": "O O Si O Si Si Si O O O O Si O O O O O O O Si O Si O Si O Si Si O O Si O Si O O O O O Si O O Si O Si Si O O Si O O O O Si Si O O O Si O Si O O O O O O O O Si O Si Si O Hf O O Hf O Hf O O Hf O Hf O O O O O Hf Hf O O Hf O O O O Hf O O Hf O O O O O O O Hf Hf O O O O Hf O Hf O Hf Hf O O Hf Hf Hf O O Hf O O Hf O Hf O O O O Hf O Hf O O O O Sr Sr Sr O O O O O Sn Sr Sr Sr O O O O Sn O", "tags": "011100011011011010010101011011011011110001000101111110110001100010011101221111111222212112211211212112111122122121222221122211212222211122112121111111111111111111", "positions_angstrom": [[1.367, 3.552, 9.281], [3.764, 2.743, 14.379], [6.837, 4.952, 9.762], [5.299, 4.156, 12.705], [2.68, 0.043, 7.486], [1.785, 3.06, 7.785], [7.221, 2.867, 6.17], [6.327, 8.476, 14.65], [9.12, 9.717, 11.167], [1.906, 1.447, 7.718], [7.299, 0.881, 11.523], [7.202, 8.011, 13.345], [5.672, 4.278, 8.873], [3.29, 8.726, 13.613], [4.066, 6.376, 12.567], [3.459, 10.0, 8.832], [4.613, 8.035, 16.817], [0.466, 3.497, 6.86], [2.461, 7.602, 8.812], [3.208, 8.101, 17.595], [6.526, 1.433, 5.769], [1.535, 6.286, 16.066], [8.234, 2.994, 7.522], [7.578, 9.887, 10.902], [9.153, 5.465, 6.792], [5.49, 5.693, 12.247], [9.484, 1.776, 15.188], [6.089, 9.77, 7.003], [6.814, 8.816, 11.915], [7.544, 1.59, 12.976], [8.081, 5.749, 9.111], [0.044, 9.012, 11.103], [10.066, 2.958, 11.07], [5.876, 3.805, 6.383], [1.25, 5.406, 17.377], [10.258, 7.367, 10.995], [5.962, 5.907, 10.732], [1.136, 3.334, 10.832], [10.291, 7.312, 8.105], [7.688, 7.738, 7.58], [4.943, 3.433, 7.694], [10.38, 3.001, 14.656], [8.811, 6.591, 7.913], [9.366, 3.856, 6.64], [3.839, 0.305, 6.338], [3.544, 8.378, 10.988], [5.399, 0.698, 6.735], [2.1, 2.452, 11.71], [1.291, 4.92, 11.282], [6.607, 6.42, 13.194], [2.76, 5.511, 15.339], [0.395, 6.167, 11.813], [8.881, 3.84, 11.686], [5.242, 8.067, 8.793], [7.66, 3.9, 10.644], [8.129, 3.135, 12.924], [3.756, 8.474, 9.364], [8.5, 3.417, 5.25], [6.584, 8.789, 8.17], [6.031, 1.725, 13.556], [9.847, 6.802, 19.339], [1.533, 9.385, 7.19], [3.312, 3.668, 7.483], [7.314, 9.8, 9.219], [8.737, 7.84, 13.637], [0.505, 9.265, 9.582], [5.182, 1.82, 7.925], [3.064, 7.686, 12.463], [9.56, 5.239, 12.302], [5.278, 3.112, 14.007], [1.046, 8.33, 8.368], [0.979, 9.551, 12.264], [8.38, 9.787, 23.104], [4.882, 0.723, 24.632], [0.279, 6.45, 15.102], [1.385, 0.435, 19.286], [1.43, 9.638, 20.893], [5.02, 5.494, 19.303], [8.327, 9.088, 20.885], [4.762, 9.574, 20.974], [10.131, 2.86, 20.541], [10.128, 5.655, 22.823], [1.376, 4.536, 23.108], [3.13, 0.399, 22.82], [3.129, 5.646, 22.814], [8.522, 1.703, 20.812], [10.13, 0.404, 22.812], [4.879, 4.266, 20.986], [1.267, 5.55, 19.398], [6.63, 7.122, 24.205], [1.378, 0.721, 24.633], [4.801, 7.059, 20.664], [5.008, 0.832, 18.468], [1.376, 3.163, 24.583], [5.225, 5.145, 17.346], [1.378, 4.292, 21.014], [4.875, 3.165, 24.587], [8.426, 5.382, 19.064], [3.128, 3.121, 22.626], [8.1, 5.02, 17.137], [6.859, 2.693, 20.596], [8.377, 5.975, 24.639], [6.074, 9.451, 18.68], [10.34, 1.669, 18.72], [1.46, 7.143, 20.644], [1.422, 1.782, 20.756], [10.129, 8.378, 22.626], [6.629, 8.376, 22.622], [6.434, 8.428, 20.402], [10.13, 7.125, 24.211], [4.88, 5.973, 24.628], [3.217, 6.912, 18.724], [10.13, 3.128, 22.625], [8.392, 4.315, 20.961], [3.13, 7.12, 24.201], [3.13, 8.372, 22.618], [10.131, 1.871, 24.206], [6.631, 0.404, 22.815], [6.63, 1.869, 24.21], [3.242, 2.895, 20.517], [5.021, 0.269, 16.514], [8.381, 0.721, 24.632], [1.379, 9.786, 23.104], [3.13, 1.87, 24.211], [10.188, 8.421, 20.418], [3.104, 4.378, 19.161], [8.379, 8.417, 24.578], [3.193, 8.242, 20.535], [4.879, 8.414, 24.576], [8.382, 3.163, 24.58], [4.879, 4.532, 23.108], [6.63, 5.651, 22.816], [8.38, 4.538, 23.11], [10.277, 0.623, 16.032], [5.002, 2.571, 17.536], [6.699, 4.086, 19.12], [1.382, 8.415, 24.577], [4.881, 9.786, 23.104], [5.033, 1.789, 20.365], [6.694, 3.453, 17.112], [1.382, 5.974, 24.634], [6.9, 6.718, 19.399], [6.624, 3.124, 22.629], [10.257, 9.66, 18.814], [4.988, 6.282, 15.27], [2.991, 3.476, 16.899], [0.056, 8.918, 14.668], [8.15, 9.567, 16.717], [7.149, 1.545, 18.496], [1.595, 6.896, 12.658], [6.164, 3.893, 15.12], [1.984, 7.837, 16.541], [6.221, 9.271, 16.536], [1.883, 4.06, 13.665], [8.81, 5.173, 14.83], [3.061, 0.442, 12.742], [8.649, 0.925, 13.964], [8.316, 2.236, 16.267], [3.0, 1.546, 18.76], [10.172, 4.262, 19.099], [8.911, 0.598, 17.76], [2.932, 9.385, 18.596]]}, "run_times": ["melt and quench of 2 cells with the learned potential PET-MAD, 64 runs (162 atoms): 2,131 to 4,715 s each on 4 vCPUs (AMD EPYC, Intel Xeon).", "r²SCAN relaxation, 127 runs (162 atoms): 116 to 2,075 s each on 16 vCPUs (AMD EPYC, Intel Xeon).", "HSE06 single point, 3 runs (162 atoms): 518 to 958 s each on 16 vCPUs (AMD EPYC)."]}